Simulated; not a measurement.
{"formula": "AgTeO4", "space_group": "Pca2_1", "property": "relaxed structure and formation energy", "method": {"name": "r²SCAN", "program": "our DFT code", "known_error": "On oxides and halides in our tests, it missed measured formation enthalpies by 0.07 eV per atom and volumes by 1% on average. Its competing phases and elements may have used any of our builds. Put on one zero, their energies agreed within 0.13 meV per atom in nine of ten, but about one magnetic run in fifty ended in another state."}, "notes": ["The values with spin–orbit coupling rest on a further run, with no atom moved and the spins started along c. All the others leave it out. In our tests on six compounds, our DFT code and VASP differed by 0.01 eV per atom on average in the coupling's effect on the formation energy.", "The hull is built from a list of measured and predicted phases of these elements, in the same method. Most of those were relaxed by a learned potential and then loosely by DFT, which in a few left the potential's cell as it was.", "In our tests the cohesive energies of 22 transition metals missed by 0.4 eV per atom on average, and a compound carries its elements' errors in proportion.", "A label such as O1 counts that element's sites, in the structure's order.", "The formation energy is relative to fcc Ag, trigonal Te and O₂ molecules.", "r²SCAN can choose the wrong magnetic order, or give one to a crystal that really has none."], "caution": "Some of these results are doubtful; see the notes after them.", "structure": {"cell": {"a": 5.428, "b": 4.854, "c": 11.11}, "sites": [["Ag", "4a", 0.2282, 0.2458, 0], ["Te", "4a", 0.0889, 0.7508, 0.2442], ["O", "4a", 0.0513, 0.6088, 0.0851], ["O", "4a", 0.091, 0.8886, 0.4041], ["O", "4a", 0.1219, 0.9471, 0.6869], ["O", "4a", 0.2104, 0.4443, 0.7963]], "relaxed_in": "r²SCAN", "before_relaxation": {"source": "a guess, made by putting other elements into another crystal's structure, and relaxing or resizing it with learned potentials", "space_group": "P2_1/c", "cell": {"a": 4.887, "b": 11.203, "c": 7.366, "beta": 131.43}, "sites": [["Ag", "2a", 0, 0, 0], ["Ag", "2c", 0, 0, 0.5], ["Te", "4e", 0.3756, 0.2498, 0.3212], ["O", "4e", 0.1293, 0.6859, 0.4334], ["O", "4e", 0.1835, 0.0975, 0.7974], ["O", "4e", 0.3693, 0.1897, 0.5666], ["O", "4e", 0.4951, 0.591, 0.1999]]}}, "values": {"formation_energy_eV_per_atom": -0.709, "energy_above_hull_meV_per_atom": 15, "cohesive_energy_eV_per_atom": 3.46, "band_gap_eV": 0.3, "gap_is_direct": false, "least_direct_gap_eV": 0.5, "density_g_per_cm3": 6.8, "volume_Å3_per_atom": 12.2, "magnetic_order": "antiferromagnetic", "kind_of_order_is_decided_in_this_method": true, "net_moment_μB_per_formula_unit": 0.0, "formation_energy_with_spin_orbit_eV_per_atom": -0.698, "band_gap_with_spin_orbit_eV": 0.25, "dimensions_of_bonding": 3, "is_polar": true, "nearest_neighbours_Å": {"Te–O": 1.9, "Ag–O": 2.11}, "neighbours": {"Ag": "7 O at 2.11 to 2.97 Å [3 more O at 3.37 to 3.45 Å]", "Te": "6 O at 1.90 to 1.97 Å [TeO₆ octahedron, angles 84 to 97°]", "O1": "1 Te at 1.91 Å and 2 Ag at 2.11 and 2.22 Å", "O2": "1 Te at 1.90 Å and 2 Ag at 2.14 and 2.26 Å", "O3": "2 Te at 1.94 and 1.97 Å (137° apart) and 2 Ag at 2.66 and 2.97 Å", "O4": "2 Te at 1.93 and 1.97 Å (138° apart) and 1 Ag at 2.46 Å"}, "shortest_distances_of_other_pairs_Å": {"Ag–Ag": 3.61}, "lowest_mixture_of_other_formulas": [{"formula": "Ag2Te2O7", "space_group": "Imma", "share_of_atoms": 0.917, "formation_energy_eV_per_atom": -0.772, "structure_is_from": "the Materials Project"}, {"formula": "O2", "space_group": "C2/m", "share_of_atoms": 0.083, "formation_energy_eV_per_atom": -0.028, "structure_is_from": "the Materials Project"}], "energy_above_that_mixture_meV_per_atom": 1}, "notes_on_the_results": {"notes": ["DFT reaches this structure both by itself and after a learned potential has taken the relaxation's first steps. No distortion of lower symmetry was looked for, except any that an order of spins or orbitals brings, so the crystal may be unstable against one.", "The crystal's relaxation began in space group P2_1/c with 24 atoms in the primitive cell, and didn't keep that symmetry.", "Through its 7 O, Ag shares edges with 2 Ag and 3 Te, and corners with 2 Ag and 4 Te. Through its 6 O, Te shares edges with 3 Ag, and corners with 4 Ag and 4 Te (Te–O–Te 137 to 138°).", "The crystal lies 15 meV per atom above another structure of this formula, one built by analogy with a form of AgNpO₄, in space group P2_1/c. That structure has a formation energy of −0.724 eV per atom and 11.9 Å³ per atom, and is listed with 12 atoms in its primitive cell. On its own mesh of k-points, that structure's gap is 0.2 eV in r²SCAN (a full calculation may find another magnetic order, and a gap that differs by about 1 eV).", "The band gap is indirect, from the zone-boundary point k = (0.5, 0.5, 0) to a point near k = (0.41, 0.07, 0.02). The least direct gap lies at a point near k = (0.47, 0.4, 0). Here k is in the reciprocal axes of the conventional cell.", "Without a U, the gap in r²SCAN of a compound with moments on an open d shell can be several times too narrow."]}, "run_times": {"relaxation_and_ground_state": ["The learned potential PET-MAD, first guess at the structure, which DFT may not use (24 atoms): 19 s on 4 vCPUs (AMD EPYC).", "Our DFT code, r²SCAN single point, 2 runs (24 atoms): 20 s (64 k-points, light settings) and 34 s (36 k-points, spin-polarised) on 4 vCPUs (AMD EPYC).", "Our DFT code, r²SCAN single point, 27 runs: from 12 s (24 atoms, 64 k-points, spin-polarised, light settings) to 60 s (48 atoms, 64 k-points, spin-polarised) on 16 vCPUs (AMD EPYC), summing to 11 min.", "Our DFT code, r²SCAN relaxation, 10 runs: from 20 s (24 atoms, 64 k-points, 8 steps) to 2.6 min (48 atoms, 45 k-points, spin-polarised, 7 steps) on 16 vCPUs (AMD EPYC), summing to 13 min.", "Our DFT code, r²SCAN single point with band energies, 5 runs (24 atoms, spin-polarised): from 21 s (48 k-points, bands at 16 k-points) to 66 s (128 k-points, bands at 126 k-points) on 16 vCPUs (AMD EPYC), summing to 3.7 min.", "Our DFT code, r²SCAN+SOC single point with band energies (24 atoms, 48 k-points, bands at 16 k-points): 53 s on 16 vCPUs (AMD EPYC).", "Together these used 7.9 vCPU-hours."]}}